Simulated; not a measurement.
{"material": "amorphous SiO₂/largely crystalline HfO₂ with an oxide layer of 50% Ga and 50% Sc, at 3.6×10¹⁴ cations/cm²", "family": "thinner and thicker dipole layers between amorphous silica and largely crystalline hafnia", "design": {"dopant": "Sc", "codopant": "Ga", "share": 50, "cations": 4}, "added_cations_1e14_per_cm2": {"Ga": 1.81, "Sc": 1.81}, "method": "Learned potentials made this structure. NEP89 quenched the two films, and PET-MAD relaxed them, and then, with every mass set to 25 u, melted the middle of the stack at 5000 K, held it at 3200 K for 4.5 ps, cooled it to 1400 K in 9 ps and then to 100 K, and relaxed it. r²SCAN at 500 eV (PAW, Γ point, dipole correction) then relaxed it for up to 12 steps, towards 0.12 eV/Å. Atoms tagged 0 stayed where the potentials put them, and those tagged 2 moved as one body. The undoped stacks' and crystalline oxides' values were calculated beforehand in the DFT code, with the same PAW files. A threshold shift is the vacuum step of a blank, which is the same stack with a layer of HfO₂, less this stack's. The blank's layer has as many cations as this one. What HSE06 adds to the blank is taken from a blank with eight. No cell was tested for whether bonds still join the silica to the hafnia.", "check_against_measurements": "At this dose the method failed its check. With La, Al and Y, mean shifts from the blank were 0.165 V off, where predicting no shift gives 0.166, though the three came out in the measured order. From the stack with no layer, which wasn't the check's zero, they were 0.05 V off. The measured values were interpolated or scaled from other doses, and the other elements and quantities are unchecked at this one. No measured shift was compared for Ga. Measured with Sc alone, in other stacks: −0.05 V for a whole film of its oxide, with fixed charge taken out (Adachi et al., ECS Transactions 11(4), 157, 2007).", "limits": "There is no silicon channel, gate metal or fixed charge, and the layer was put at the interface by hand. The potentials have no explicit long-range electrostatics. PET-MAD's energies favour large dipoles more than r²SCAN's do, so it probably exaggerates differences between layers. The slab's free faces can set its gap. The melt's height is fixed by an assumed volume for each oxide, which the added thickness mostly repeats.", "note": "This is one small glass. Its step scatters from glass to glass by 0.6 to 1.2 V, depending on the layer, so only the mean of many is a prediction. A state's shares are as the DFT code divides it among the atoms, and another division would give other shares.", "zero_of_the_shifts": "The blank only adds HfO₂ to HfO₂, which should shift nothing, yet its vacuum step lies 0.21 ± 0.05 V from that of the stack with no layer, for an unknown cause. So the zero of these shifts is unsure by about that much, and those from the blank were mostly more negative than the measured ones. This layer's mean shift is negative from the blank and positive from the stack with no layer, so the calculation doesn't show which way it moves a threshold.", "threshold_shift_of_all_cells_V": {"mean": -0.055, "standard_error": 0.077, "cells": 127, "mean_from_the_stack_with_no_layer": 0.153}, "r2SCAN": {"vacuum_step_hafnia_less_silica_eV": -1.308, "slab_gap_eV": 4.285, "highest_filled_state_shares": {"Si": 0.03, "O": 0.96, "Hf": 0.01, "Ga": 0.01, "Sc": 0.0}, "lowest_empty_state_shares": {"Si": 0.01, "O": 0.41, "Hf": 0.56, "Ga": 0.0, "Sc": 0.02}, "threshold_shift_V": -0.048, "largest_force_left_eV_per_angstrom": 0.049, "dopants": {"Ga": {"effective_coordination_number": 4.12, "oxygen_bond_angstrom": 1.862, "share_of_its_oxygens_on_Si": 0.78, "share_of_its_oxygens_on_Hf": 0.44}, "Sc": {"effective_coordination_number": 4.49, "oxygen_bond_angstrom": 2.067, "share_of_its_oxygens_on_Si": 0.44, "share_of_its_oxygens_on_Hf": 0.89}}, "Si_O_Si_bridges": 41, "oxygens_on_one_Si": 14, "O_O_bonds": 0}, "structure_from_the_learned_potentials": {"cell_angstrom": [10.5, 10.5, 28.0], "elements": "Si Si O O O O Si Si O Si Si Si O O Si O O O O O Si Si Si O Si Si O O Si Si O Si O O O O O Si Si O O O O O O O O O O O Si O Si O O O Si O O O Si O O O O O O O O Si Si O O O O O O O O Hf Hf O Hf Hf O O Hf O O Hf Hf O O O Hf O O O O O O O Hf O O Hf Hf Hf Hf O O Hf Hf O O O Hf Hf O O O O O O Hf O O Hf Hf O O O O Hf O O Hf O O O Hf O Hf O O O Ga Sc O Ga O O Sc O", "tags": "0101000101110111110101010110000011101111000110111011010110100001100110101222221122222221122112121212111111122221122122211121221212122111112211111111111111", "positions_angstrom": [[0.085, 1.847, 6.483], [1.139, 8.271, 9.542], [5.733, 1.923, 9.145], [1.889, 3.67, 11.924], [9.48, 2.924, 5.852], [9.494, 8.159, 6.423], [8.336, 3.964, 6.478], [2.968, 9.583, 11.725], [6.788, 7.422, 6.193], [3.347, 4.068, 11.461], [6.836, 2.189, 10.283], [5.521, 0.255, 12.205], [6.843, 3.628, 5.904], [0.11, 3.772, 14.277], [4.416, 6.917, 11.27], [4.422, 3.836, 12.693], [3.636, 8.087, 12.217], [2.462, 10.488, 12.923], [8.656, 5.58, 6.374], [8.84, 10.08, 12.772], [0.212, 9.227, 6.774], [9.243, 4.676, 11.381], [4.4, 2.756, 8.75], [8.291, 4.142, 12.604], [8.275, 7.118, 6.855], [8.73, 7.252, 9.986], [1.815, 9.23, 10.668], [4.267, 8.167, 5.411], [3.259, 9.254, 6.162], [3.869, 7.798, 8.53], [1.657, 8.867, 6.05], [5.261, 3.991, 6.165], [8.281, 7.79, 16.438], [8.394, 5.808, 10.587], [4.633, 6.572, 15.194], [4.216, 2.88, 5.54], [4.735, 7.74, 9.901], [8.963, 7.338, 15.036], [7.844, 8.872, 12.511], [3.674, 3.265, 10.084], [1.594, 2.156, 5.934], [10.28, 0.24, 6.287], [2.362, 7.375, 8.958], [3.434, 5.663, 11.05], [4.32, 10.345, 11.188], [8.092, 7.309, 8.475], [8.287, 1.72, 9.682], [6.638, 1.12, 11.498], [6.574, 3.694, 10.775], [3.715, 9.208, 7.732], [1.607, 7.526, 15.213], [8.041, 8.324, 11.011], [5.203, 6.975, 6.09], [8.103, 7.86, 13.772], [8.313, 3.641, 8.059], [0.006, 1.517, 12.74], [9.482, 0.76, 13.688], [0.012, 2.103, 8.084], [10.355, 7.432, 10.052], [4.516, 6.73, 7.53], [3.172, 1.799, 6.211], [5.078, 5.465, 5.465], [3.427, 1.845, 7.822], [10.41, 5.493, 12.226], [9.832, 3.674, 10.23], [3.462, 0.288, 5.654], [4.916, 3.97, 7.777], [8.193, 1.657, 14.225], [6.259, 9.332, 12.759], [9.313, 2.744, 8.952], [0.145, 5.3, 13.811], [0.502, 9.185, 8.392], [10.24, 0.159, 15.0], [4.361, 4.179, 20.776], [1.884, 2.424, 22.534], [4.694, 5.929, 22.588], [9.943, 2.422, 22.588], [1.885, 5.926, 22.534], [6.454, 2.803, 15.75], [9.473, 4.166, 18.271], [3.251, 9.426, 21.061], [7.133, 9.427, 22.532], [5.838, 7.675, 22.162], [0.587, 4.171, 22.163], [4.361, 0.677, 20.777], [1.833, 7.676, 20.575], [0.586, 7.672, 22.162], [2.662, 2.407, 14.433], [8.434, 2.523, 18.96], [0.589, 0.672, 22.163], [8.502, 9.425, 21.06], [10.484, 8.031, 15.263], [4.783, 9.654, 15.512], [9.613, 0.673, 20.776], [4.562, 3.421, 15.014], [7.084, 7.672, 20.575], [6.295, 4.516, 14.18], [1.884, 9.424, 22.534], [2.874, 9.496, 18.919], [7.135, 5.927, 22.535], [0.716, 2.917, 18.08], [5.258, 8.194, 17.845], [4.46, 6.336, 17.131], [3.03, 2.314, 18.921], [5.723, 0.649, 18.075], [4.311, 9.957, 17.536], [2.338, 4.099, 18.323], [3.25, 5.928, 21.061], [5.836, 0.675, 22.163], [4.693, 9.425, 22.587], [7.131, 2.424, 22.532], [3.116, 0.455, 14.794], [1.441, 7.329, 18.548], [9.944, 5.923, 22.585], [1.833, 4.175, 20.578], [10.072, 0.586, 17.966], [8.5, 2.422, 21.062], [8.501, 5.923, 21.06], [4.691, 2.428, 22.589], [7.807, 0.094, 16.518], [3.208, 5.97, 18.867], [5.032, 0.925, 13.592], [9.611, 4.171, 20.777], [6.229, 5.846, 17.666], [3.251, 2.427, 21.06], [7.083, 0.674, 20.576], [3.639, 4.368, 16.661], [5.836, 4.176, 22.164], [9.627, 9.702, 16.637], [7.081, 4.176, 20.578], [8.57, 5.961, 18.931], [1.834, 0.677, 20.576], [9.612, 7.674, 20.773], [7.278, 7.393, 18.328], [0.168, 8.557, 17.93], [2.267, 7.184, 16.682], [7.64, 0.729, 18.462], [5.696, 6.462, 12.129], [4.362, 7.677, 20.774], [9.943, 9.422, 22.587], [1.48, 0.93, 18.44], [8.13, 9.318, 18.886], [8.062, 3.646, 14.712], [2.368, 0.249, 16.748], [1.425, 6.174, 14.314], [9.289, 5.808, 14.664], [1.258, 2.676, 13.269], [4.617, 8.104, 14.142], [8.804, 4.026, 16.517], [6.224, 4.633, 12.323], [2.598, 8.63, 14.63], [4.418, 1.604, 15.916], [6.311, 0.893, 15.374], [0.68, 5.475, 18.309]]}, "structure_after_r2SCAN": {"cell_angstrom": [10.5, 10.5, 28.0], "elements": "Si Si O O O O Si Si O Si Si Si O O Si O O O O O Si Si Si O Si Si O O Si Si O Si O O O O O Si Si O O O O O O O O O O O Si O Si O O O Si O O O Si O O O O O O O O Si Si O O O O O O O O Hf Hf O Hf Hf O O Hf O O Hf Hf O O O Hf O O O O O O O Hf O O Hf Hf Hf Hf O O Hf Hf O O O Hf Hf O O O O O O Hf O O Hf Hf O O O O Hf O O Hf O O O Hf O Hf O O O Ga Sc O Ga O O Sc O", "tags": "0101000101110111110101010110000011101111000110111011010110100001100110101222221122222221122112121212111111122221122122211121221212122111112211111111111111", "positions_angstrom": [[0.085, 1.847, 6.483], [1.133, 8.261, 9.534], [5.733, 1.923, 9.145], [1.941, 3.579, 11.995], [9.48, 2.924, 5.852], [9.494, 8.159, 6.423], [8.336, 3.964, 6.478], [3.013, 9.471, 11.705], [6.788, 7.422, 6.193], [3.379, 3.983, 11.476], [6.844, 2.147, 10.276], [5.592, 0.14, 12.168], [6.843, 3.628, 5.904], [0.188, 3.519, 14.19], [4.441, 6.823, 11.231], [4.469, 3.732, 12.684], [3.65, 7.969, 12.162], [2.532, 10.334, 12.934], [8.656, 5.58, 6.374], [8.983, 9.844, 12.724], [0.212, 9.227, 6.774], [9.308, 4.597, 11.353], [4.4, 2.756, 8.75], [8.383, 3.991, 12.548], [8.275, 7.118, 6.855], [8.751, 7.173, 9.96], [1.823, 9.2, 10.666], [4.267, 8.167, 5.411], [3.259, 9.254, 6.162], [3.869, 7.798, 8.53], [1.657, 8.867, 6.05], [5.261, 3.991, 6.165], [8.425, 7.471, 16.343], [8.446, 5.721, 10.56], [4.778, 6.325, 15.116], [4.216, 2.88, 5.54], [4.766, 7.67, 9.882], [9.087, 7.072, 14.924], [7.912, 8.708, 12.489], [3.654, 3.191, 10.09], [1.594, 2.156, 5.934], [10.28, 0.24, 6.287], [2.362, 7.375, 8.958], [3.473, 5.564, 11.029], [4.376, 10.222, 11.177], [8.092, 7.309, 8.475], [8.296, 1.713, 9.671], [6.68, 1.024, 11.444], [6.573, 3.644, 10.782], [3.715, 9.208, 7.732], [1.755, 7.238, 15.123], [8.013, 8.206, 10.975], [5.203, 6.975, 6.09], [8.182, 7.637, 13.704], [8.313, 3.641, 8.059], [0.153, 1.272, 12.663], [9.646, 0.516, 13.63], [0.012, 2.103, 8.084], [10.369, 7.388, 10.033], [4.516, 6.73, 7.53], [3.172, 1.799, 6.211], [5.078, 5.465, 5.465], [3.427, 1.845, 7.822], [10.491, 5.388, 12.18], [9.913, 3.63, 10.195], [3.462, 0.288, 5.654], [4.916, 3.97, 7.777], [8.354, 1.408, 14.142], [6.354, 9.239, 12.756], [9.313, 2.744, 8.952], [0.273, 5.047, 13.73], [0.502, 9.185, 8.392], [10.399, -0.096, 14.94], [4.571, 3.745, 20.658], [2.094, 1.99, 22.416], [4.904, 5.495, 22.47], [10.153, 1.988, 22.471], [2.095, 5.492, 22.417], [6.608, 2.507, 15.646], [9.668, 3.763, 18.168], [3.461, 8.992, 20.943], [7.343, 8.993, 22.415], [6.048, 7.241, 22.045], [0.797, 3.737, 22.046], [4.571, 0.243, 20.659], [2.043, 7.242, 20.458], [0.796, 7.238, 22.044], [2.768, 2.151, 14.432], [8.634, 2.109, 18.844], [0.799, 0.238, 22.046], [8.712, 8.991, 20.943], [10.622, 7.754, 15.13], [4.956, 9.378, 15.398], [9.823, 0.239, 20.658], [4.708, 3.094, 14.916], [7.294, 7.238, 20.458], [6.414, 4.288, 14.158], [2.094, 8.99, 22.416], [3.068, 9.054, 18.81], [7.345, 5.494, 22.418], [0.909, 2.514, 17.959], [5.452, 7.822, 17.738], [4.643, 5.973, 17.03], [3.22, 1.917, 18.814], [5.885, 0.259, 18.003], [4.495, 9.565, 17.438], [2.528, 3.704, 18.2], [3.46, 5.494, 20.943], [6.046, 0.241, 22.046], [4.903, 8.991, 22.47], [7.341, 1.99, 22.415], [3.243, 0.2, 14.786], [1.609, 6.944, 18.434], [10.154, 5.489, 22.468], [2.043, 3.741, 20.46], [10.259, 0.189, 17.897], [8.71, 1.988, 20.944], [8.711, 5.489, 20.943], [4.901, 1.994, 22.471], [7.973, -0.24, 16.407], [3.404, 5.568, 18.757], [5.12, 0.831, 13.55], [9.821, 3.737, 20.659], [6.418, 5.466, 17.523], [3.461, 1.993, 20.943], [7.293, 0.24, 20.459], [3.819, 4.037, 16.553], [6.046, 3.742, 22.047], [9.798, 9.369, 16.544], [7.291, 3.743, 20.46], [8.758, 5.554, 18.819], [2.043, 0.243, 20.458], [9.822, 7.24, 20.656], [7.468, 6.994, 18.213], [0.324, 8.141, 17.798], [2.428, 6.854, 16.575], [7.802, 0.331, 18.361], [5.686, 6.39, 12.174], [4.572, 7.243, 20.656], [10.153, 8.989, 22.47], [1.66, 0.552, 18.363], [8.321, 8.919, 18.764], [8.208, 3.389, 14.625], [2.525, -0.129, 16.691], [1.576, 5.875, 14.247], [9.408, 5.545, 14.587], [1.389, 2.418, 13.242], [4.753, 7.829, 14.038], [8.989, 3.701, 16.426], [6.262, 4.541, 12.343], [2.735, 8.361, 14.563], [4.567, 1.303, 15.902], [6.465, 0.601, 15.293], [0.881, 5.07, 18.207]]}, "run_times": ["melt and quench of 2 cells with the learned potential PET-MAD, 64 runs (154 atoms): 1,962 to 5,348 s each on 4 vCPUs (AMD EPYC, Intel Xeon).", "r²SCAN relaxation, 128 runs (154 atoms): 89 to 797 s each on 16 vCPUs (AMD EPYC, Intel Xeon).", "HSE06 single point, 4 runs (154 atoms): 390 to 873 s each on 16 vCPUs (AMD EPYC, Intel Xeon)."]}